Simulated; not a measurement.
{"formula": "Rb3Np2PuTe6", "space_group": "P-31m", "property": "altermagnetism and spin splitting", "method": {"name": "r²SCAN+rVV10", "program": "dft", "known_error": "Its classing of a given order agreed with a second analysis for all 137 antiferromagnets in our tests, so it is as sure as the calculated order and structure."}, "notes": ["These values belong to the calculated collinear order, which may well not be the real one, and another order would have others.", "The values leave out spin–orbit coupling.", "The remaining notes are on the crystal's structure and ground state.", "A partly filled 5f shell has several states in r²SCAN, and a calculation can end in one that is up to 0.1 eV per atom above the lowest, with another gap and another ranking of the magnetic orders.", "The moments on neptunium and plutonium are the spins alone, without the orbital moment, which opposes the spin and is usually as large or larger. The real moments on neptunium and plutonium, and their order, may be quite different, or they may vanish. With five 5f electrons plutonium's real moment is about 1 μB at most, and with six it is zero, so a larger spin here doesn't mean a larger real moment.", "With moments on an open 5f shell, the gap in r²SCAN+rVV10 was typically one to two thirds of HSE06's in our tests, both without spin–orbit coupling, which may narrow them.", "r²SCAN+rVV10 can choose the wrong magnetic order, or give one to a crystal that really has none."], "caution": "The crystal's structure or ground state is in some doubt; see the notes after the results.", "structure": {"cell": {"a": 7.923, "c": 8.655}, "sites": [["Rb", "1a", 0, 0, 0], ["Rb", "2c", "1/3", "2/3", 0], ["Np", "2d", "1/3", "2/3", 0.5], ["Pu", "1b", 0, 0, 0.5], ["Te", "6k", 0.3326, 0, 0.2961]], "relaxed_in": "r²SCAN+rVV10", "starting_structure": "a calculated one from the Alexandria database"}, "values": {"is_altermagnet": false, "largest_spin_moment_within_a_sphere_μB": 5.0}, "ground_state": {"method": "r²SCAN+rVV10", "program": "dft", "energy_above_hull_meV_per_atom": 31, "magnetic_order": "antiferromagnetic"}, "notes_on_the_results": {"notes": ["In the calculated order, spins are opposed in 2/3 of the Np–Np pairs at 4.57 Å and in 1/3 of the Np–Pu pairs at 4.57 Å. The real crystal's pattern can be another.", "It isn't an altermagnet, since a translation takes one spin's atoms to the other's, which makes the two spins' bands the same at every k-point. None of the orders that were searched is one.", "The remaining notes are on the crystal's structure and ground state.", "In its magnetic order, a distortion strains the crystal by up to 0.6% and shifts atoms by up to 0.01 Å, which is averaged out in the structure that is given.", "The ground state's band edges weren't searched for again with spin–orbit coupling, so its gap with that may be too wide."]}}